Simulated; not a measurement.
{"formula": "ScZr", "space_group": "Pmmn", "property": "optical response and colour of a metal", "method": {"name": "r²SCAN", "program": "dft", "known_error": "In our tests on 21 metals, its reflectance near 633 nm missed the measured one by 4 percentage points in the median, but by 19 to 28 in copper, TiN and AuAl₂, and in an earlier test by 38 in VN."}, "notes": ["The spectrum is that of independent particles, without local fields or spin–orbit coupling. The free electrons' damping isn't calculated, but taken as 0.1 eV. The transitions between bands are smeared by 0.1 eV, and their lifetimes, which would smooth peaks and dips, are left out.", "A reflectance is a flat surface's at normal incidence, and the colour is that of its mirror reflection in daylight. They and ε are means over polarisations. The film is free-standing and has that mean ε, and the sunlight is AM1.5G. The sphere is far smaller than the wavelength, and a value for a range is a mean over photon energy. The dip is the lowest clear local minimum from 390 to 750 nm, and its place is only rough.", "The lowest plasmon is taken as the first energy at which ε₁ rises through zero with an ε₂ under 2, or under 5 if that zero is sharp. The strongest peak of energy loss can lie far higher. Over 8 eV ε₁ often grazes zero, so the plasmon can be many eV wide, and another zero could have counted. Its energy hasn't been tested against measurement."], "caution": "The crystal's structure or ground state is in some doubt; see the notes after the results.", "values": {"unscreened_plasma_energy_of_free_electrons_eV": 3.27, "least_unscreened_plasma_energy_over_polarisations_eV": 2.82, "polarisation_of_plasmon_and_onset": "along b", "lowest_plasmon_eV": 8.57, "interband_onset_eV": null, "reflectance_percent": {"450 nm": 58, "550 nm": 56, "633 nm": 56, "650 nm": 56}, "permittivity_at_633_nm": {"ε1": 0.61, "ε2": 24}, "dip_in_reflectance": {"wavelength_nm": 740, "reflectance_percent": 53}, "interband_ε2": {"0.5 eV": 48, "0.75 eV": 43, "1 eV": 34, "1.25 eV": 29, "1.5 eV": 23, "2 eV": 23, "3 eV": 14, "5 eV": 6.1}, "colour_CIELAB": {"L*": 80, "a*": 0, "b*": -1, "C*": 1}, "sunlight_absorbed_by_an_opaque_piece_percent": 42, "daylight_through_a_10_nm_film_percent": 19, "width_of_hyperbolic_range_eV": 0.0, "absorption_of_a_small_sphere_in_water_um2_per_um3": {"400 to 700 nm": 14, "700 to 1350 nm": 5.3}, "mean_interband_ε2_from_800_to_2500_nm": 34}, "structure": {"origin_choice": 2, "cell": {"a": 3.257, "b": 5.085, "c": 5.789}, "sites": [["Sc", "2a", 0.25, 0.25, 0.0932], ["Zr", "2b", 0.25, 0.75, 0.4194]], "relaxed_in": "r²SCAN", "starting_structure": "a calculated one from the Open Quantum Materials Database"}, "ground_state": {"method": "r²SCAN", "program": "dft", "energy_above_hull_meV_per_atom": 20, "magnetic_order": "none"}, "notes_on_the_results": {"notes": ["The free electrons' plasma energy is 3.27 eV (3.3 along a, 3.6 along b and 2.8 along c). The plasmon is given for light polarised along b, where the crystal conducts best. That polarisation's ε₁ first rises through zero at 0.66 eV, but with an ε₂ of 49 that is too damped to count as a plasmon. The lowest zero that is sharp, or has little loss, is the plasmon at 8.57 eV. By axis, the lowest plasmons are: 6.54 eV (a zero at 0.64 eV is too damped) along a, none under 8 eV (a zero at 0.66 eV is too damped) along b and none under 8 eV (a zero at 1.02 eV is too damped) along c.", "Up to 8 eV, the mean ε₂ of the transitions between bands has a local peak of 4.8 at 7.4 eV. For light polarised along b, the ε₂ of the transitions between bands is already over 1 at 0.3 eV, the lowest energy that is looked at, so no onset is given. A clear window, in which it stays under 1 just above the plasmon, is looked for only where the plasmon lies under 5 eV.", "At 633 nm, by axis, ε is 8.8 + 21i along a, −10 + 28i along b and 3.5 + 22i along c. Depending on the polarisation, it reflects 50% along a, 66% along b and 53% along c, a contrast of 16 points.", "The absorption of a small sphere of it in water has no strong, clear peak between 0.5 and 5 eV, but rises to 88 μm² per μm³ by 5 eV. The sphere's plasmon needs ε₁ near −3.5 and a small ε₂.", "From 0.64 eV to 1.56 eV, ε₁ is negative for one polarisation and positive for another, and that is the widest of several such stretches. But to count as hyperbolic it has to be larger in size than ε₂ in both, and no such range is 0.05 eV wide. Within that stretch it comes nearest at 1.36 eV, where ε is 4.0 + 23i along a, −5.2 + 32i along b and −1.2 + 24i along c.", "The remaining notes are on the crystal's structure and ground state.", "Another structure of this formula, one from OQMD in space group C2/m, lies 6 meV per atom below the crystal."]}, "run_times": {"this_property": ["r²SCAN single point with independent-particle optics (4 atoms, 600 k-points, 300-point k-mesh for the optics, 72 bands, k·p interpolation between the k-points): 50 s on 4 vCPUs (Intel Xeon)."]}}